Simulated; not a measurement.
{"formula": "C7H4N3OTl", "space_group": "P-1", "property": "Bader charges", "method": {"name": "r²SCAN+rVV10, with Bader's analysis of the density", "program": "our DFT code", "known_error": "In our tests on over 100 crystals, our DFT code's and VASP's mean charges of an element differed by 0.01 e in the median, and by about 0.3 e at most, in perchlorates, where our DFT code's match a calculation with all the electrons."}, "notes": ["Sites are numbered by element in the order of the structure's list, and are given only where an element's atoms differ by 0.05 e or more.", "A Bader charge is not an oxidation state: in a salt it's usually smaller, and in an alloy it also counts how the atoms share the space.", "Our own script averages the atoms' charges, and gives any maximum of the density on a bond between two like atoms of a non-metal or metalloid to those atoms.", "The values leave out spin–orbit coupling.", "The remaining notes are on the crystal's structure and ground state.", "The gap in r²SCAN+rVV10 is typically 20 to 30% too narrow, by our tests."], "values": {"mean_charges_e": {"Tl": 0.79, "C": 0.38, "O": -0.7, "N": -1.03, "H": 0.08}, "charges_of_unlike_sites_e": {"C1": -0.01, "C2": -0.03, "C3": -0.01, "C4": 0.59, "C5": 0.69, "C6": 0.51, "C7": 0.94, "N1": -0.46, "N2": -1.33, "N3": -1.3}, "mean_basin_volumes_Å3": {"Tl": 28.7, "C": 9.6, "O": 13.1, "N": 16.7, "H": 6.5}}, "structure": {"cell": {"a": 3.644, "b": 9.449, "c": 11.804, "alpha": 68.33, "beta": 87.68, "gamma": 79.98}, "sites": [["Tl", "2i", 0.1456, 0.45, 0.3653], ["C", "2i", 0.0368, 0.0442, 0.2408], ["C", "2i", 0.0692, 0.1288, 0.1168], ["C", "2i", 0.09, 0.7163, 0.9311], ["C", "2i", 0.1662, 0.8786, 0.6892], ["C", "2i", 0.2133, 0.8824, 0.2957], ["C", "2i", 0.2795, 0.6497, 0.8542], ["C", "2i", 0.4129, 0.8084, 0.2206], ["O", "2i", 0.3614, 0.6593, 0.4528], ["N", "2i", 0.1952, 0.804, 0.4132], ["N", "2i", 0.3187, 0.7299, 0.7354], ["N", "2i", 0.4207, 0.2548, 0.8378], ["H", "2i", 0.062, 0.6499, 0.0269], ["H", "2i", 0.2025, 0.9392, 0.5926], ["H", "2i", 0.2224, 0.0754, 0.0581], ["H", "2i", 0.4031, 0.5279, 0.8871]], "relaxed_in": "r²SCAN+rVV10", "starting_structure": "a measured one from the Crystallography Open Database"}, "ground_state": {"method": "r²SCAN+rVV10", "program": "our DFT code", "energy_above_hull_meV_per_atom": 366, "magnetic_order": "none"}, "run_times": {"this_property": ["Our DFT code, r²SCAN+rVV10 single point with Bader charges (32 atoms, 120 k-points): 21 s on 16 vCPUs (AMD EPYC)."]}}